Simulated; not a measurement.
{"formula": "MgSiO3", "space_group": "P2_1/c", "property": "elastic stiffness", "method": {"name": "r²SCAN, from the stresses under strains of about 1% with the atoms relaxed, at 0 K", "program": "dft", "known_error": "In our tests of r²SCAN on semiconductors and insulators without moments, the bulk modulus was typically 6% from the measured one (167 crystals), and the shear modulus 4%, mostly too high (57)."}, "notes": ["The constants are the independent ones, in Voigt's notation, with x along a and y in the plane of a and b.", "The first three moduli are a polycrystal's, as Hill's means of Reuss's and Voigt's bounds, and they give the sound speeds and the Debye temperature. The hydrostatic bulk modulus is a single crystal's, in the limit of zero pressure. The minimum conductivity is Cahill's estimate of what vibrations alone would carry in the same solid fully disordered, at high temperature, and isn't the crystal's.", "An elastically stable crystal can still have unstable vibrations.", "The remaining notes are on the crystal's structure and ground state.", "The gap in r²SCAN is typically 20 to 30% too narrow, by our tests."], "structure": {"cell": {"a": 9.375, "b": 8.81, "c": 5.166, "beta": 103.28}, "sites": [["Mg", "4e", 0.2441, 0.0127, 0.4574], ["Mg", "4e", 0.2489, 0.6536, 0.4652], ["Si", "4e", 0.0536, 0.1629, 0.825], ["Si", "4e", 0.4567, 0.159, 0.2527], ["O", "4e", 0.1057, 0.193, 0.1542], ["O", "4e", 0.1239, 0.6604, 0.7474], ["O", "4e", 0.1344, 0.0176, 0.7447], ["O", "4e", 0.3665, 0.6604, 0.1797], ["O", "4e", 0.3769, 0.5009, 0.6979], ["O", "4e", 0.3938, 0.2185, 0.5114]], "relaxed_in": "r²SCAN", "starting_structure": "a measured one from the Crystallography Open Database"}, "values": {"bulk_modulus_GPa": 116, "shear_modulus_GPa": 78.6, "young_modulus_GPa": 193, "poisson_ratio": 0.22, "elastically_stable": true, "elastic_constants_GPa": {"C11": 256, "C12": 83.9, "C13": 76.6, "C22": 185, "C23": 56.2, "C33": 206, "C44": 79.4, "C55": 89.1, "C66": 89.3, "C15": -12.5, "C25": -7.8, "C35": -30.9, "C46": -11.5}, "density_g_per_cm3": 3.21, "hydrostatic_bulk_modulus_GPa": 113, "bulk_modulus_bounds_GPa": [113, 120], "shear_modulus_bounds_GPa": [77.0, 80.2], "universal_anisotropy_index": 0.28, "bulk_over_shear_modulus": 1.48, "young_moduli_along_x_y_z_GPa": [204, 152, 169], "linear_compressibilities_along_x_y_z_per_TPa": [1.76, 3.62, 3.48], "longitudinal_sound_speed_km_per_s": 8.3, "transverse_sound_speed_km_per_s": 4.95, "mean_sound_speed_km_per_s": 5.48, "debye_temperature_K": 747, "minimum_lattice_thermal_conductivity_W_per_m_K": 2.1}, "measured": ["The measured bulk modulus is 108.5 ± 6.4 GPa, at room temperature, by x-ray diffraction under pressure (Shinmei et al., American Mineralogist, 1999).", "Crystals usually soften as they warm, so a modulus that is measured at room temperature tends to lie below the true one at 0 K.", "Measured on MgSiO3 (phase not stated): Debye temperature 710 K.", "Measured on MgSiO3 (enstatite, Pbca): Debye temperature 731 K (298 K, from elastic constants, from room-temperature elastic moduli).", "Measured on MgSiO3 (enstatite, Pbca): Debye temperature 719 K.", "Measured on MgSiO3 (orthorhombic): Poisson's ratio 0.216 (single crystal, 298 K, Hill average from single-crystal elastic constants, Brillouin scattering).", "Measured on MgSiO3 (enstatite, Pbca): Poisson's ratio 0.22.", "Measured on MgSiO3 (Pbca): Poisson's ratio 0.215 (295 K, Voigt-Reuss-Hill average of measured elastic constants).", "Measured on MgSiO3 (phase not stated): Young's modulus 90 GPa (ceramic).", "Measured: bulk modulus 111 GPa (clinoenstatite P21/c).", "Measured: bulk modulus 111.1 GPa (single crystal, single-crystal X-ray diffraction under pressure).", "Measured: bulk modulus 111 GPa (clinoenstatite, 300 K).", "Measured: density 3.2 g/cm³ (clinoenstatite).", "Measured: density 3.19 g/cm³ (clinoenstatite).", "Measured: density 3.192 g/cm³ (monoclinic pyroxene (clinoenstatite)).", "Measured on MgSiO3 (perovskite, Pnma): longitudinal speed of sound 10.86 km/s (298 K, ultrasonic).", "Measured on MgSiO3 (perovskite, Pnma): longitudinal speed of sound 11.04 km/s (298 K, Brillouin scattering).", "Measured on MgSiO3 (perovskite, Pnma): longitudinal speed of sound 10.94 km/s (298 K).", "Measured on MgSiO3 (Pbca): mean speed of sound 5.376 km/s (measured elastic constants).", "Measured on MgSiO3 (perovskite (GdFeO3 type), Pnma): shear modulus 184.2 GPa (Hill average).", "Measured on MgSiO3 (perovskite, Pnma): shear modulus 184.2 GPa (298 K, Voigt-Reuss-Hill average).", "Measured on MgSiO3 (Ca-poor pyroxene): shear modulus 76 GPa.", "Measured on MgSiO3 (perovskite, Pnma): transverse speed of sound 6.69 km/s (298 K, isotropic average).", "Measured on MgSiO3 (Pnma): transverse speed of sound 6.49 km/s (polycrystal, Brillouin scattering)."], "ground_state": {"method": "r²SCAN", "program": "dft", "energy_above_hull_meV_per_atom": 0, "magnetic_order": "none"}, "run_times": {"this_property": ["r²SCAN relaxation in a fixed cell for the elastic constants, 9 runs (40 atoms, 54 k-points): from 35 s to 2.9 min (both of those: 6 steps) on 16 vCPUs, summing to 12 min."]}}